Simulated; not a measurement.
{"formula": "RbInCl2F2", "space_group": "P4/mmm", "property": "spin–orbit splittings at the band edges", "method": {"name": "r²SCAN with spin–orbit coupling", "program": "dft", "known_error": "In our tests on 11 semiconductors with no atom heavier than tellurium, r²SCAN's split-off energies were typically 5% under the measured ones (in Carrier and Wei, arXiv:cond-mat/0403409), while its gaps are usually too narrow, and its spin splittings have had only one test against measurement (Sakano et al., arXiv:1205.3005)."}, "notes": ["The bands, and so the gap, were made self-consistent with spin–orbit coupling, with no atom moved.", "The crystal has an inversion, which with time reversal keeps every level twofold, so no band's spins are split.", "The remaining notes are on the crystal's structure and ground state.", "The gap of a halide in r²SCAN+rVV10 is typically 25 to 35% too narrow, by our tests."], "structure": {"cell": {"a": 4.176, "c": 8.232}, "sites": [["Rb", "1a", 0, 0, 0], ["In", "1d", 0.5, 0.5, 0.5], ["Cl", "2h", 0.5, 0.5, 0.2005], ["F", "2e", 0, 0.5, 0.5]], "relaxed_in": "r²SCAN+rVV10", "starting_structure": "a calculated one, made by putting other elements into a structure from the Materials Project or the Crystallography Open Database and relaxing it with the learned potential PET-OMat"}, "values": {"r²SCAN_gap_without_the_coupling_eV": 4.1, "r²SCAN_gap_with_the_coupling_eV": 4.1, "valence_top_at": "A", "conduction_bottom_at": "Γ", "valence_spin_splitting_meV": 0, "valence_spin_splitting_coefficient_α_eV_Å": 0, "conduction_spin_splitting_meV": 0, "conduction_spin_splitting_coefficient_α_eV_Å": 0}, "ground_state": {"method": "r²SCAN+rVV10", "program": "dft", "energy_above_hull_meV_per_atom": 19, "magnetic_order": "none"}, "notes_on_the_results": {"notes": ["Without the coupling, neither edge is a threefold level that lies clear of the other bands, so no split-off energy is given."]}, "run_times": {"this_property": ["r²SCAN single point, 2 runs (6 atoms): 7 s (64 k-points) and 8 s (294 k-points) on 4 vCPUs (Intel Xeon).", "r²SCAN single point with band energies, 2 runs (6 atoms, 64 k-points): 7 s (bands at 13 k-points) and 9 s (bands at 63 k-points) on 4 vCPUs (Intel Xeon).", "r²SCAN+SOC single point with band energies (6 atoms, 64 k-points, with a search for the band edges over many further k-points): 7 s on 16 vCPUs (Intel Xeon).", "Together these used 3.9 vCPU-minutes."]}}